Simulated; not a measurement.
{"formula": "C10H10N2O", "space_group": "P-1", "property": "band gap", "method": {"name": "HSE06, without phonons or spin–orbit coupling, but for the values that name the coupling", "program": "dft", "known_error": ""}, "notes": ["Coordinates of k are in the reciprocal axes of the conventional cell."], "values": {"band_gap_eV": 3.69, "gap_type": "indirect, but nearly direct", "valence_top_at": "zone-boundary point k = (0, 0, 0.5)", "conduction_bottom_at": "zone-boundary point k = (0.5, 0, 0)", "least_direct_gap_eV": 3.71, "least_direct_gap_at": "zone-boundary point k = (0.5, 0, 0)", "band_gap_with_spin_orbit_eV": 3.69}, "structure": {"cell": {"a": 5.603, "b": 7.489, "c": 10.144, "alpha": 107.26, "beta": 101.13, "gamma": 95.28}, "sites": [["C", "2i", -0.0079, 0.4323, 0.3021], ["C", "2i", 0.0358, 0.2986, 0.0604], ["C", "2i", 0.0641, 0.8243, 0.0874], ["C", "2i", 0.1, 0.6898, 0.8359], ["C", "2i", 0.2223, 0.5437, 0.3395], ["C", "2i", 0.2318, 0.0447, 0.3755], ["C", "2i", 0.2675, 0.4126, 0.0998], ["C", "2i", 0.3208, 0.9321, 0.1286], ["C", "2i", 0.3601, 0.5329, 0.2374], ["C", "2i", 0.3931, 0.0726, 0.2796], ["H", "2i", 0.0978, 0.0931, 0.6198], ["H", "2i", 0.1188, 0.5588, 0.6203], ["H", "2i", 0.2804, 0.7745, 0.8625], ["H", "2i", 0.2967, 0.6402, 0.4462], ["H", "2i", 0.3876, 0.2179, 0.2787], ["H", "2i", 0.3719, 0.4057, 0.0196], ["H", "2i", 0.3377, 1.0078, 0.0529], ["H", "2i", 0.4191, 0.9307, 0.6676], ["H", "2i", 0.4493, 0.83, 0.1144], ["H", "2i", 0.4602, 0.3804, 0.7338], ["O", "2i", 0.289, 0.1294, 0.5047], ["N", "2i", 0.0142, 0.9283, 0.3151], ["N", "2i", 0.075, 0.175, 0.8251]], "relaxed_in": "r²SCAN+rVV10", "starting_structure": "a measured one from the Crystallography Open Database"}, "ground_state": {"method": "r²SCAN+rVV10", "program": "dft", "energy_above_hull_meV_per_atom": 200, "band_gap_eV": 2.87, "magnetic_order": "none"}, "notes_on_the_results": {"notes": ["Spin–orbit coupling doesn't change the gap in r²SCAN on this structure, and so is taken not to change HSE06's.", "The remaining notes are on the crystal's structure and ground state.", "Its volume ends 8% smaller and its cell's b ends 8% shorter than in the measured structure from which it began. The calculation leaves out thermal and zero-point expansion."]}, "run_times": {"this_property": ["HSE06 single point with band energies (46 atoms, 30 k-points, bands at 7 k-points): 47 s on 16 vCPUs (Intel Xeon).", "r²SCAN single point, 2 runs (46 atoms): 10 s (30 k-points) and 25 s (120 k-points) on 16 vCPUs (Intel Xeon).", "r²SCAN single point with band energies, 2 runs (46 atoms, 30 k-points): 12 s (bands at 38 k-points) and 26 s (bands at 115 k-points) on 16 vCPUs (Intel Xeon).", "r²SCAN+SOC single point with band energies (46 atoms, 30 k-points, with a search for the band edges over many further k-points): 38 s on 16 vCPUs (Intel Xeon).", "Together these used 42 vCPU-minutes.", "Of these, the runs added for a study of the band edges with spin–orbit coupling (methods run: r²SCAN, r²SCAN+SOC) used 30 vCPU-minutes.", "A calculation may also rest on runs that weren't added for it."]}}